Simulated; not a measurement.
{"formula": "LaMg2GeN", "space_group": "Cmcm", "property": "relaxed structure and formation energy", "method": {"name": "r²SCAN", "program": "dft", "known_error": "On compounds other than oxides and halides in our tests, it missed measured formation enthalpies by 0.06 eV per atom and volumes by 1.6% on average. Its competing phases and elements may have used any of our builds. Put on one zero, their energies agreed within 0.13 meV per atom in nine of ten, but about one magnetic run in fifty ended in another state."}, "notes": ["A learned potential took the relaxation's first steps, and DFT finished it. No distortion of lower symmetry was looked for, except any that an order of spins or orbitals brings, so the crystal may be unstable against one.", "The hull is built from a list of measured and predicted phases of these elements, in the same method. Most of those were relaxed by a learned potential and then loosely by DFT, which in a few left the potential's cell as it was.", "The states at the Fermi level are averaged over about 0.1 eV.", "The formation energy is relative to double hcp La, hcp Mg, diamond Ge and N₂ molecules.", "Our list of phases has no other structure of this formula, so none was compared."], "caution": "Some of these results are doubtful; see the notes after them.", "values": {"formation_energy_eV_per_atom": -0.825, "energy_above_hull_meV_per_atom": 63, "cohesive_energy_eV_per_atom": 4.03, "band_gap_eV": 0.0, "states_at_fermi_level_per_eV_per_atom": 0.09, "unenhanced_sommerfeld_coefficient_mJ_per_K2_per_mol_of_atoms": 0.21, "density_g_per_cm3": 4.82, "volume_Å3_per_atom": 18.87, "magnetic_order": "none", "dimensions_of_bonding": 3, "is_polar": false, "nearest_neighbours_Å": {"Mg–N": 2.03, "Mg–Ge": 2.65, "La–N": 2.8}, "neighbours": {"La": "4 N at 2.80 Å, 3 Ge (1 at 3.37 and 2 at 3.46 Å), 8 Mg (4 at 3.42 and 4 at 3.49 Å) and 4 La (2 at 3.94 and 2 at 3.97 Å)", "Mg": "1 N at 2.03 Å, 3 Ge (2 at 2.65 and 1 at 2.67 Å), 3 Mg (1 at 3.00 and 2 at 3.10 Å) and 4 La (2 at 3.42 and 2 at 3.49 Å)", "Ge": "6 Mg (4 at 2.65 and 2 at 2.67 Å) and 3 La (1 at 3.37 and 2 at 3.46 Å)", "N": "2 Mg at 2.03 Å (180° apart) and 4 La at 2.80 Å [NMg₂La₄ octahedron]"}, "shortest_distances_of_other_pairs_Å": {"Ge–Ge": 3.97}, "lowest_mixture_of_other_formulas": [{"formula": "Mg3N2", "space_group": "Ia-3", "share_of_atoms": 0.5, "formation_energy_eV_per_atom": -0.922, "structure_is_from": "the Materials Project"}, {"formula": "La2MgGe2", "space_group": "P4/mbm", "share_of_atoms": 0.5, "formation_energy_eV_per_atom": -0.854, "structure_is_by_analogy": true}], "energy_above_that_mixture_meV_per_atom": 63}, "structure": {"cell": {"a": 3.972, "b": 12.412, "c": 7.657}, "sites": [["La", "4c", 0, 0.4627, 0.25], ["Mg", "8f", 0, 0.16, 0.054], ["Ge", "4c", 0, 0.7341, 0.25], ["N", "4a", 0, 0, 0]], "relaxed_in": "r²SCAN", "before_relaxation": {"source": "a calculated one from the Alexandria database", "space_group": "Cmcm", "cell": {"a": 3.948, "b": 12.572, "c": 7.721}, "sites": [["La", "4c", 0, 0.4649, 0.25], ["Mg", "8f", 0, 0.1592, 0.053], ["Ge", "4c", 0, 0.7363, 0.25], ["N", "4a", 0, 0, 0]]}}, "notes_on_the_results": {"notes": ["Through its 4 N, La shares edges with 4 La, and corners with 4 La (La–N–La 180°). That count leaves out Mg and Ge.", "No moments survive from a start with parallel spins.", "It has no gap, as the valence and conduction bands overlap, by at least 0.25 eV.", "Its bands, in r²SCAN, touch or overlap only slightly, and that functional can close a real gap."]}, "run_times": {"relaxation_and_ground_state": ["The learned potential PET-MAD, first guess at the structure, which DFT may not use (10 atoms): 10 s on 4 vCPUs (Intel Xeon).", "r²SCAN single point, 4 runs (10 atoms): from 12 s (162 k-points, light settings) to 28 s (540 k-points) on 4 vCPUs (Intel Xeon), summing to 76 s.", "r²SCAN relaxation (10 atoms, 120 k-points, 6 steps): 26 s on 4 vCPUs (Intel Xeon).", "r²SCAN relaxation (10 atoms, 240 k-points, 3 steps): 16 s on 16 vCPUs (Intel Xeon).", "r²SCAN single point with band energies, 2 runs (10 atoms, 240 k-points): 5 s (bands at 217 k-points) and 13 s (bands at 674 k-points) on 16 vCPUs (AMD EPYC).", "r²SCAN single point with band energies, 2 runs (10 atoms, 240 k-points): 20 s (bands at 32 k-points) and 20 s (bands at 25 k-points) on 4 vCPUs (Intel Xeon).", "Together these used 19 vCPU-minutes."]}}